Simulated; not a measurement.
{"formula": "MgS", "space_group": "Fm-3m", "property": "point defect", "of": {"defect": "V on Mg's site"}, "method": {"name": "r²SCAN supercell at one k-point, searched from several starting structures in PBEsol, corrected for its size, and set against HSE06's band edges", "program": "VASP 6.6.1, with our DFT code for the band edges and the permittivity, and pydefect 0.10.1 for the correction", "known_error": "Twenty-nine levels of Ti to Cu, nearly all in tetrahedral semiconductors, were 0.2 eV from measured ones on average, but both in gaps of over 3.5 eV were 0.8 too high; formation energies were 0.5 eV off for Schottky and Frenkel pairs, nearly all in halides, and a like calculation of neutral oxygen vacancies was 0.8 eV off."}, "notes": ["Aligned by the mean electrostatic potential, HSE06's valence-band top lies 0.43 eV below r²SCAN's, and its conduction-band bottom 0.06 eV below r²SCAN's, whose gap is 3.43 eV with the supercell's settings. Unless it is said below, a deep level stays put while those edges move, so its depth changes by that edge's shift.", "Where V has a partly filled d or f shell, its levels are less sure, since r²SCAN misplaces such a shell.", "The remaining notes are on the crystal's structure and ground state.", "The gap in r²SCAN is typically 20 to 30% too narrow, by our tests."], "caution": "Some of these results are doubtful; see the notes after them.", "values": {"host_band_gap_eV": 3.81, "stable_charges": [2, 1, 0], "transition_levels": [{"charges": "+2/+1", "above_valence_band_eV": 0.41, "below_conduction_band_eV": 3.39}, {"charges": "+1/0", "above_valence_band_eV": 1.45, "below_conduction_band_eV": 2.35}], "formation_energy_with_fermi_level_at_valence_band_top_eV": {"+3": -1.39, "+2": -1.58, "+1": -1.16, "0": 0.29, "-1": 4.74}, "formation_energy_with_fermi_level_in_mid_gap_eV": 0.29, "growth_for_these_energies": {"favours_the_defect": "most", "chemical_potentials_from_elements_at_0_K_eV": {"V": -1.43, "Mg": -2.15}, "in_equilibrium_with": ["solid VS from the Materials Project"]}, "unpaired_electrons": {"+2": 1, "+1": 2, "0": 3}, "capture_of_a_carrier": {"charge_before": 1, "captures": "electron", "zero_phonon_line_eV": 2.35, "relaxation_energy_eV": 0.49, "mean_phonon_energy_meV": 42, "huang_rhys_factor": 11.8, "classical_barrier_to_nonradiative_capture_eV": 1.75, "emission_peak_if_radiative_eV": 1.86, "emission_width_at_300_K_eV": 0.41}}, "structure": {"cell": {"a": 5.204}, "sites": [["Mg", "4a", 0, 0, 0], ["S", "4b", 0.5, 0.5, 0.5]], "relaxed_in": "r²SCAN", "starting_structure": "a measured one from the Crystallography Open Database"}, "ground_state": {"method": "r²SCAN", "program": "our DFT code", "energy_above_hull_meV_per_atom": 0, "magnetic_order": "none"}, "notes_on_the_results": {"notes": ["Charges from +3 to −3 were calculated, in a supercell of 54 atoms whose images lie 11.0 Å apart. There, at one mean-value k-point, away from Γ, VASP relaxed 32 defect structures with PBEsol, and then, with r²SCAN, the best at each charge that the defect held. A relaxation stops, often at its first step in the second functional, once it is predicted to gain under 4 meV more in the first or 8 meV in the second, and that gain is counted. One that runs out of steps may have up to 50 meV left. The size correction (after Kumagai and Oba) uses a static permittivity of 14.5.", "At a charge of +2, with one unpaired electron and 84% of the atoms' spin on one V, it has 6 S at 2.44 to 2.49 Å, where Mg had 6 S at 2.60 Å. At a charge of +1, with two unpaired electrons and 94% of the atoms' spin on one V, it has 6 S at 2.51 to 2.54 Å, where Mg had 6 S at 2.60 Å. At a charge of 0, with three unpaired electrons and 98% of the atoms' spin on one V, it has 6 S at 2.58 Å, where Mg had 6 S at 2.60 Å.", "At a charge of +1 the defect can capture an electron from the conduction-band bottom, which frees 2.35 eV. The atoms then move, by 1.1 amu^½ Å in mass-weighted distance, and give 0.49 eV to phonons, so the emission peaks at 1.86 eV. Of that relaxation, 0.27 eV is the correction for the cell's size, mostly for the ions' polarisation beyond it. The motion and its forces are only those within the cell. By the forces that set off that motion, the phonons' mean energy is 42 meV, and so the Huang–Rhys factor is 12. That makes the band 0.34 eV wide at half its height in the cold, and 0.41 eV at 300 K. The two states' parabolas cross 1.7 eV up, which is the classical barrier to capture without light. Any error in HSE06's gap passes into these energies. Stiff modes rule the phonons' mean energy, so the Huang–Rhys factor is a lower bound. This isn't the light of a transition within V's own d or f shells, which wasn't calculated. In our tests in GaN, this method's emission peaks were 0.15 to 0.9 eV too low.", "With the Fermi level at the valence-band top, the formation energy is 16.09 eV at a charge of −3. By these runs that charge is never stable, and in a larger cell the defect may not keep it.", "With the Fermi level less than 1.16 eV above the valence-band top its energy is below zero, so it would form until it had pushed the Fermi level back.", "At a charge of +3, where it isn't stable, the last carriers may be the band's own, which only so small a cell holds near the defect. The level (+2/+1) lies inside r²SCAN's own valence band, and would leave the gap if it moved with that edge to HSE06's. Only the nearest neighbours are listed, so longer bonds may be left out. HSE06 often makes so wide a gap too narrow, by a few tenths of an eV or, in the widest, by over 2 eV, so levels may lie further from one edge or both than is given, and one just inside the true gap may be missed. The edges' error also passes into the formation energies of charged states, and of those with a shallow or localised carrier.", "The remaining notes are on the crystal's structure and ground state.", "Learned potentials relaxed some other structures of this formula and put them higher, and DFT didn't calculate them, so one may still be lower."]}, "run_times": {"this_property": ["Our DFT code, r²SCAN single point (2 atoms, 6×6×6 k-mesh): 3 s on 4 vCPUs (Intel Xeon).", "Our DFT code, HSE06 single point with band energies (2 atoms, 5×5×5 k-mesh, bands at 3 k-points): 2 s on 16 vCPUs (AMD EPYC 9R45).", "Our DFT code, r²SCAN single point with band energies (2 atoms, 8×8×8 k-mesh, bands at 4 k-points): 6 s on 4 vCPUs (Intel Xeon).", "Our DFT code, r²SCAN DFPT Γ-point phonons, permittivity and Born charges with their ground state (2 atoms, 6×6×6 k-mesh, 6×6×6 k-mesh for the density and further k-points of its own for the field's response): 13 s on 4 vCPUs (Intel Xeon).", "pydefect, finite-size charge corrections, 35 runs: 1 to 3 s each on 4 vCPUs (AMD EPYC), summing to 70 s.", "Its runs, timed or not, include those on the perfect crystal, and any on an element, but not those behind its hull of competing phases."]}}